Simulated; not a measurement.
{"formula": "NaLiPu2Se4", "space_group": "Cmcm", "property": "relaxed structure and formation energy", "method": {"name": "r²SCAN+rVV10", "program": "dft", "known_error": "On compounds of Pa to Cm in our tests, with or without rVV10, it missed over 50 measured formation enthalpies by 0.07 to 0.08 eV per atom and 147 volumes by 2.2% on average."}, "notes": ["A learned potential took the relaxation's first steps, and DFT finished it. No distortion of lower symmetry was looked for, except any that an order of spins or orbitals brings, so the crystal may be unstable against one.", "The values with spin–orbit coupling rest on a further run, with no atom moved and the spins started along c. All the others leave it out. With Pa to Cm we haven't tested the coupling's effect on the formation energy against measurement, and it can differ much between functionals and between programs.", "The hull is built from a list of measured and predicted phases of these elements, in the same method. Most of those were relaxed by a learned potential and then loosely by DFT, which in a few left the potential's cell as it was.", "In our tests the cohesive energies of Th to Cm missed by up to 1 eV per atom.", "The density takes Pu's mass number as 244.", "A label such as Se1 counts that element's sites, in the structure's order.", "The formation energy is relative to bcc Na, bcc Li, distorted δ-Pu (not its usual form, antiferromagnetic in r²SCAN+rVV10, unlike the real metal) and trigonal Se.", "Our list of phases has no other structure of this formula, so none was compared.", "A partly filled 5f shell has several states in r²SCAN, and a calculation can end in one that is up to 0.1 eV per atom above the lowest, with another gap and another ranking of the magnetic orders.", "The moments on plutonium are the spins alone, without the orbital moment, which opposes the spin and is usually as large or larger. The real moments on plutonium, and their order, may be quite different, or they may vanish. With five 5f electrons plutonium's real moment is about 1 μB at most, and with six it is zero, so a larger spin here doesn't mean a larger real moment.", "Plutonium has no stable isotope, so this crystal is radioactive.", "With spin–orbit coupling a gap in r²SCAN+rVV10 is usually too narrow, so it needn't be nearer the real one than the gap without.", "r²SCAN+rVV10 can choose the wrong magnetic order, or give one to a crystal that really has none."], "caution": "Some of these results are doubtful; see the notes after them.", "structure": {"cell": {"a": 4.197, "b": 13.719, "c": 14.525}, "sites": [["Na", "4c", 0, 0.1098, 0.25], ["Li", "4c", 0, 0.8452, 0.25], ["Pu", "8f", 0, 0.3672, 0.063], ["Se", "4a", 0, 0, 0], ["Se", "4c", 0, 0.4468, 0.25], ["Se", "8f", 0, 0.2679, 0.6157]], "relaxed_in": "r²SCAN+rVV10", "before_relaxation": {"source": "a calculated one from the Alexandria database", "space_group": "Cmcm", "cell": {"a": 4.19, "b": 13.585, "c": 14.546}, "sites": [["Na", "4c", 0, 0.1088, 0.25], ["Li", "4c", 0, 0.8428, 0.25], ["Pu", "8f", 0, 0.3668, 0.063], ["Se", "4a", 0, 0, 0], ["Se", "4c", 0, 0.4437, 0.25], ["Se", "8f", 0, 0.2689, 0.613]]}}, "values": {"formation_energy_eV_per_atom": -1.693, "energy_above_hull_meV_per_atom": 58, "cohesive_energy_eV_per_atom": 4.31, "band_gap_eV": 0.84, "gap_is_direct": false, "least_direct_gap_eV": 0.87, "density_g_per_cm3": 6.62, "volume_Å3_per_atom": 26.14, "magnetic_order": "antiferromagnetic", "kind_of_order_is_decided_in_this_method": true, "net_moment_μB_per_formula_unit": 0.0, "formation_energy_with_spin_orbit_eV_per_atom": -1.671, "band_gap_with_spin_orbit_eV": 0.73, "dimensions_of_bonding": 3, "is_polar": false, "nearest_neighbours_Å": {"Li–Se": 2.49, "Pu–Se": 2.9, "Na–Se": 3.07}, "neighbours": {"Na": "6 Se (2 at 3.07 and 4 at 3.32 Å) [NaSe₆ trigonal prism; 2 more Se at 3.93 Å]", "Li": "4 Se (2 at 2.49 and 2 at 2.52 Å) [LiSe₄ tetrahedron, angles 103 to 113°]", "Pu": "6 Se (2 at 2.90 and 4 at 2.93 Å) [PuSe₆ octahedron, angles 86 to 93°]", "Se1": "4 Pu at 2.93 Å", "Se2": "2 Li at 2.52 Å (113° apart), 2 Pu at 2.93 Å and 2 Na at 3.07 Å", "Se3": "1 Li at 2.49 Å, 3 Pu (2 at 2.90 and 1 at 2.93 Å) and 2 Na at 3.32 Å"}, "shortest_distances_of_other_pairs_Å": {"Li–Pu": 3.45, "Na–Li": 3.63}, "lowest_mixture_of_other_formulas": [{"formula": "NaPuSe2", "space_group": "R-3m", "share_of_atoms": 0.5, "formation_energy_eV_per_atom": -1.763, "structure_is_by_analogy": true}, {"formula": "Pu2Se3", "space_group": "Pnma", "share_of_atoms": 0.312, "formation_energy_eV_per_atom": -1.929, "structure_is_from": "the Materials Project"}, {"formula": "Li2Se", "space_group": "Fm-3m", "share_of_atoms": 0.188, "formation_energy_eV_per_atom": -1.42, "structure_is_from": "the Materials Project"}], "energy_above_that_mixture_meV_per_atom": 58}, "notes_on_the_results": {"notes": ["Through its 6 Se, Na shares faces with 2 Na, edges with 3 Li and 2 Pu, and corners with 2 Li and 12 Pu. Through its 4 Se, Li shares edges with 3 Na and 4 Pu, and corners with 2 Na, 2 Li (Li–Se–Li 113°) and 2 Pu. Through its 6 Se, Pu shares edges with 1 Na, 2 Li and 5 Pu, and corners with 6 Na, 1 Li and 3 Pu (Pu–Se–Pu 136 to 180°).", "In rougher runs, whose k-points may differ, another magnetic order lies only 0.2 meV per Pu above the one that is given, and has a gap in r²SCAN+rVV10 that is about 0.3 eV narrower.", "The band gap is indirect, from Γ to a point near k = (0.41, 0.03, 0.5). The least direct gap lies at the zone-boundary point k = (0.5, 0.5, 0.5). r²SCAN puts the filled 5f levels of plutonium too high and the empty ones too low, so the real gap may be much wider than r²SCAN's. Here k is in the reciprocal axes of the conventional cell."]}, "run_times": {"relaxation_and_ground_state": ["The learned potential PET-OMat, first guess at the structure, which DFT may not use (16 atoms): 9 s on 4 vCPUs (AMD EPYC).", "r²SCAN+rVV10 single point (16 atoms, 24 k-points, spin-polarised): 8.8 min on 4 vCPUs (Intel Xeon).", "r²SCAN+rVV10 single point, 17 runs (spin-polarised): from 69 s (16 atoms, 96 k-points, light settings) to 21 min (32 atoms, 48 k-points, light settings) on 16 vCPUs (Intel Xeon), summing to 97 min.", "r²SCAN+rVV10 single point (16 atoms, 240 k-points, spin-polarised): 18 min on 32 vCPUs (Intel Xeon).", "r²SCAN+rVV10 relaxation, 4 runs (spin-polarised): from 3.6 min to 40 min (both of those: 16 atoms, 96 k-points, 6 steps) on 16 vCPUs, summing to 71 min.", "r²SCAN+rVV10 single point with band energies, 3 runs (16 atoms, spin-polarised): from 2.4 min (40 k-points, bands at 11 k-points) to 8.6 min (240 k-points, bands at 85 k-points) on 16 vCPUs (Intel Xeon), summing to 16 min.", "r²SCAN+rVV10+SOC single point with band energies, 2 runs (16 atoms, 40 k-points): 15 min (bands at 11 k-points) and 40 min (with a search for the band edges over many further k-points) on 16 vCPUs (Intel Xeon).", "Together these used 74 vCPU-hours."]}}